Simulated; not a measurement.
{"title": "Diffusion of Zn through ZrC, by C vacancies", "series": ["Guests in ZrC, on the C site", "Zn in conducting carbides, on a non-metal's site"], "method": "Plane-wave PAW DFT in our DFT code, in a neutral periodic cell of the ideal crystal, of fixed size, at 0 K, with no zero-point energy or spin–orbit coupling. The learned potential PET-OMat-S 1.0 proposed starting structures, and gives none of the values. r²SCAN relaxed them with quicker settings: a 2×2×2 k-mesh, a smearing of 0.2 eV, coarser grids, larger cores for a host's late metals, and plane waves that fade out around 390 eV. r²SCAN's energies are single points at those structures, on a 5×5×5 mesh (interpolated from a coarser one) with that cutoff at 390 eV and a search for lower electronic and magnetic states, and are extrapolated from a smearing of 0.1 eV to none. PBEsol, RPBE and optB86b-vdW gave single points on the coarse mesh, with spin only where r²SCAN has moments and with those structures stretched to each one's own lattice, and take r²SCAN's correction for the mesh.", "search": "The potential found 9 forms and tried 37 paths between them. r²SCAN then made 7 relaxations, screened the saddles that could matter by single points, and made 2 climbing-image elastic bands, from bent starts. No saddle's vibrations were calculated. The search allows one vacancy, within 6.0 Å of the guest, and at most one host atom on a wrong site, so it leaves out clusters of vacancies. This is diffusion through the perfect lattice, while in a real film grain boundaries are often much faster.", "definitions": "The migration barrier is the highest saddle of the lowest path found on which the guest can travel without end, over the defect's lowest form. The pair has to travel as a whole, so the vacancy must also get round the guest, or leave it and come back. A binding energy is positive where the two attract. The activation energies are the highest saddle over the lone guest on its site, with and without the cost of making the vacancy, and hold at low temperature while few guests are paired. But where a vacancy costs less than the binding energy, most guests on these sites are paired in equilibrium, so the one with equilibrium vacancies counts from the pair, and equals the migration barrier. Clusters aren't allowed for. A guest that prefers another sort of site has to pay that difference too. A removed host atom goes to a reservoir at either of two limits. Each is where the host meets that pure element (hexagonal close-packed Zr; diamond) or, if that comes first, where the other element's vacancies cost nothing. Each method has its own limits, which are named as in r²SCAN. These are outer bounds, which ignore antisites, the host's other compounds and any that the guest would form. A relaxation volume is by how much the defect would swell a free crystal, and directions are on the conventional cell's three axes.", "known_errors": "Against measurements, the main method's activation energies with equilibrium vacancies, taken at a pure element's chemical potential or midway between the two and not at these records' narrower limits, were 51% off on average (2.25 eV, and at worst 101% too high, for Mo in MoSi₂) for 10 cases in TiC, ZrC, NbC, NiAl, MoSi₂, TiSi₂, CoSi₂ and TiN, and 9 were too high. That misses our mark for the values. The other functionals erred alike. The cell's size and the search's limits explain a part. The rest, which wasn't tested, is probably that real samples are off stoichiometry, and diffuse by clusters of defects or along boundaries. So diffusion in a real film may be many decades faster. The barrier wasn't checked apart from the other terms. In tests, a final mesh 1.6 times as dense moved 9 barriers by 0.01 eV on average (0.4% of their size, and 0.03 eV at most), and 21 vacancies' formation energies by 0.03 eV on average (1.4% of their size, and 0.13 eV at most). Cells of twice the size moved 14 barriers by 0.09 eV on average (3.0% of their size, and 0.39 eV at most), and 12 vacancies' formation energies by 0.07 eV on average (2.3% of their size, and 0.29 eV at most). VASP in our DFT code's place moved 7 barriers by 0.01 eV on average (0.3% of their size, and 0.02 eV at most), and 4 vacancies' formation energies by 0.01 eV on average (0.3% of their size, and 0.02 eV at most). The search can miss a lower path or form. Of 53 routes that a test searched again, twice as hard and with other potentials, 4 ended with a saddle or a resting form over 0.1 eV lower, and 2 with one that much higher, by up to 23% of the barrier. Binding energies are less sure in proportion. The denser mesh moved 7 of them by 0.03 eV on average (9% of their size, and 0.06 eV at most), and the larger cells moved 10 by 0.04 eV (10%, and 0.14 eV at most).", "host": {"name": "ZrC", "structure": "rock salt", "space_group": "Fm-3m (225)", "r²SCAN lattice constants, Å": [4.712, 4.712, 4.712], "r²SCAN bulk modulus, GPa": 230, "supercell": "128 sites, at least 13.33 Å from their images", "formation energy, eV per atom": {"r²SCAN": -1.06, "PBEsol": -0.93, "RPBE": -0.92, "optB86b-vdW": -0.99}, "r²SCAN mean Bader charges, e": {"Zr": 2.0, "C": -2.0}, "r²SCAN chemical potentials, in eV from the pure elements'": {"Zr-rich (where C vacancies cost nothing)": {"Zr": -0.98, "C": -1.14}, "C-rich": {"Zr": -2.13, "C": 0.0}}}, "values": {"migration barrier, eV": {"r²SCAN": 3.26, "PBEsol": 3.19, "RPBE": 3.01, "optB86b-vdW": 3.28}, "vacancy's formation energy, eV": {"against pure C": {"r²SCAN": 1.14, "PBEsol": 0.97, "RPBE": 0.88, "optB86b-vdW": 1.19}, "Zr-rich (where C vacancies cost nothing)": {"r²SCAN": 0.0, "PBEsol": 0.0, "RPBE": 0.0, "optB86b-vdW": 0.0}, "C-rich": {"r²SCAN": 1.14, "PBEsol": 0.97, "RPBE": 0.88, "optB86b-vdW": 1.19}}, "activation energy with equilibrium vacancies, eV": {"Zr-rich (where C vacancies cost nothing)": {"r²SCAN": 3.26, "PBEsol": 3.19, "RPBE": 3.01, "optB86b-vdW": 3.28}, "C-rich": {"r²SCAN": 4.3, "PBEsol": 4.06, "RPBE": 3.78, "optB86b-vdW": 4.37}}, "binding energy of the lowest pair, eV": {"r²SCAN": 0.1, "PBEsol": 0.09, "RPBE": 0.1, "optB86b-vdW": 0.09}, "activation energy at a fixed concentration of vacancies, eV": {"r²SCAN": 3.15, "PBEsol": 3.1, "RPBE": 2.91, "optB86b-vdW": 3.18}, "r²SCAN binding energy of a pair 5.77 Å apart, eV": 0.1, "the path's highest hop that moves the guest": {"in which": "the guest moves 3.19 Å", "its top over the lowest pair, eV": {"r²SCAN": 1.62, "PBEsol": 1.81, "RPBE": 1.69, "optB86b-vdW": 1.88}}, "directions": "That barrier is for travel in all three dimensions.", "agreement": "r²SCAN, PBEsol, RPBE and optB86b-vdW put the migration barrier from 3.01 to 3.28 eV, a spread of 8% of r²SCAN's value."}, "rates": {"about": "Each is log₁₀ of a rate in s⁻¹, as ν exp(−E/kT) with that functional's energy. ν is 11 THz, the frequency in a sine-shaped well of the limiting hop's r²SCAN height, length and mass. That leaves out the entropy and the number of equivalent hops, which can add two or more decades, and an error of 0.1 eV is 0.75 decades at 400 °C.", "one pair's passages over the highest saddle": {"100 °C": {"r²SCAN": -31.0, "PBEsol": -30.0, "RPBE": -27.6, "optB86b-vdW": -31.3}, "400 °C": {"r²SCAN": -11.4, "PBEsol": -10.8, "RPBE": -9.5, "optB86b-vdW": -11.5}, "800 °C": {"r²SCAN": -2.3, "PBEsol": -1.9, "RPBE": -1.1, "optB86b-vdW": -2.4}}}, "the lowest form, in r²SCAN": {"form": "The guest is on a site of C, 0.01 Å from its centre. Empty site: C (5.8 Å from the guest).", "guest's nearest atoms' distances, Å": {"Zr": [2.56, 2.56, 2.56, 2.56, 2.56, 2.57]}, "guest's moment, μB": 0.0, "relaxation volume, Å³": 12.7, "atoms around the guest (x y z from it, Å)": "Zr 0.01 0.01 2.56; Zr 2.56 -0.02 -0.03; Zr -0.02 2.56 -0.03; Zr -2.56 0.00 -0.02; Zr 0.00 -2.56 -0.02; Zr 0.00 0.00 -2.57; C -2.36 0.00 2.35; C 0.00 -2.36 2.35; C 2.36 2.36 0.02; C 0.01 2.36 2.36; C 2.36 0.01 2.36; C -2.36 -2.36 -0.01; C 2.36 -2.36 -0.01; C -2.36 2.36 -0.01; C -2.36 0.00 -2.37; C 0.00 -2.36 -2.37; C 2.36 0.00 -2.37; C 0.00 2.36 -2.37"}, "the highest saddle, in r²SCAN": {"on a hop in which": "an atom of C moves 3.29 Å", "that atom's nearest atoms' distances, Å": {"Zn": [2.03], "Zr": [2.09, 2.17, 2.42, 2.44], "C": [2.51]}, "guest's nearest atoms' distances, Å": {"C": [2.03], "Zr": [2.53, 2.53, 2.54, 2.57, 2.57, 2.61]}, "guest's Bader charge, e": -0.61, "guest's Bader volume, Å³": 15.6, "guest's moment, μB": 0.01, "relaxation volume, Å³": 19.6, "atoms around the guest (x y z from it, Å)": "C 1.05 -1.03 1.40; Zr 2.52 -0.01 -0.22; Zr 0.00 -2.53 -0.22; Zr -0.21 0.21 2.52; Zr -0.04 2.57 -0.10; Zr -2.57 0.04 -0.10; Zr -0.03 0.03 -2.61; C 2.32 2.34 -0.08; C -2.35 -2.32 -0.08; C -2.42 0.02 2.27; C -0.03 2.42 2.28; C -2.39 2.39 -0.10; C 2.35 0.02 -2.45; C -0.03 -2.35 -2.44; C 2.41 -2.42 -0.18; C -0.03 2.39 -2.46; C -2.40 0.03 -2.47"}, "path": {"about": "Energies here are r²SCAN's with the quicker settings, over form A, which is the lowest with the final ones. These hops can be repeated without end, and each round advances the guest by 1.67 Å along [1 0 1] on average.", "forms": {"A": {"energy, eV": 0.0, "form": "The guest is on a site of C, 0.01 Å from its centre. Empty site: C (5.8 Å from the guest)."}, "B": {"energy, eV": 0.09, "form": "The guest is on a site of C, 0.07 Å from its centre. Empty site: C (3.3 Å from the guest)."}}, "hops": [{"from": "B", "to": "B", "in which": "an atom of C moves 3.29 Å", "top, eV": 3.23}, {"from": "B", "to": "B", "in which": "the guest moves 3.19 Å", "top, eV": 1.66}]}, "run_times": ["r²SCAN relaxation of the perfect supercell, in our DFT code (128 atoms): 56 s on 16 vCPUs (AMD EPYC).", "r²SCAN single points at the full cutoff, on the fine mesh with a search for lower electronic states, and on the coarse mesh, in our DFT code, 2 runs (127 to 128 atoms): 650 to 667 s each on 16 vCPUs (AMD EPYC).", "single points in PBEsol, RPBE, optB86b-vdW, in our DFT code, 2 runs (127 to 128 atoms): 83 to 88 s each on 8 vCPUs (AMD EPYC).", "relaxations of a reference crystal or molecule in each functional, in our DFT code, 8 runs (2 to 8 atoms): 4 to 13 s each on 8 vCPUs (AMD EPYC).", "a search for forms and paths with the learned potential PET-OMat-S 1.0, which only proposes structures (127 atoms): 731 s on 8 vCPUs (AMD EPYC).", "a stretch of the search for the lowest path, which is many r²SCAN relaxations and elastic bands, in our DFT code (127 atoms): 63 s on one H100.", "r²SCAN single points at the full cutoff, on the fine mesh with a search for lower electronic states, and on the coarse mesh, in our DFT code, 5 runs (127 to 128 atoms): 27 to 68 s each on one H100.", "single points in PBEsol, RPBE, optB86b-vdW, in our DFT code, 2 runs (127 to 128 atoms): 11 to 49 s each on one H100.", "a search for single sites' forms with the learned potential PET-OMat-S 1.0, which only proposes structures, 2 runs (127 to 128 atoms): 116 to 507 s each on 4 vCPUs (AMD EPYC).", "r²SCAN relaxations of one site, in our DFT code, 2 runs (127 to 128 atoms): 49 to 69 s each on 8 vCPUs (AMD EPYC, AMD EPYC 9755)."]}